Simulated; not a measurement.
{"formula": "CaSeO4", "space_group": "I4_1/amd", "property": "Bader charges", "method": {"name": "r²SCAN, with Bader's analysis of the density", "program": "our DFT code", "known_error": "In our tests on over 100 crystals, our DFT code's and VASP's mean charges of an element differed by 0.01 e in the median, and by about 0.3 e at most, in perchlorates, where our DFT code's match a calculation with all the electrons."}, "notes": ["A Bader charge is not an oxidation state: in a salt it's usually smaller, and in an alloy it also counts how the atoms share the space.", "Our own script averages the atoms' charges, and gives any maximum of the density on a bond between two like atoms of a non-metal or metalloid to those atoms.", "The remaining notes are on the crystal's structure and ground state.", "The gap in r²SCAN is typically 20 to 30% too narrow, by our tests."], "values": {"mean_charges_e": {"Ca": 1.68, "Se": 3.01, "O": -1.17}, "mean_basin_volumes_Å3": {"Ca": 11.5, "Se": 8.0, "O": 15.7}}, "structure": {"origin_choice": 2, "cell": {"a": 7.219, "c": 6.324}, "sites": [["Ca", "4a", 0, 0.75, 0.125], ["Se", "4b", 0, 0.25, 0.375], ["O", "16h", 0, 0.072, 0.2129]], "relaxed_in": "r²SCAN", "starting_structure": "a calculated one from the Open Quantum Materials Database"}, "ground_state": {"method": "r²SCAN", "program": "our DFT code", "energy_above_hull_meV_per_atom": 0, "magnetic_order": "none"}, "run_times": {"this_property": ["Our DFT code, r²SCAN single point with Bader charges (12 atoms, 6×6×6 k-mesh): 13 s on 4 vCPUs (AMD EPYC)."]}}